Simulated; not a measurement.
{"formula": "RuP4", "space_group": "P-1", "property": "doping limits", "method": {"name": "r²SCAN supercells of the charged native defects, at one k-point, corrected for their size, and set against HSE06's band edges", "program": "VASP 6.6.1, with our DFT code for the band edges and the permittivity, and pydefect 0.10.1 for the correction", "known_error": "Where two crystals' limits differed by 0.75 eV or more, the one with the lower value had reached the higher measured carrier density in 26 of 26 p-type pairs, mostly against three oxides, and 36 of 47 n-type ones, and in wide gaps the limits can be too hopeful by 0.7 eV or more."}, "notes": ["A limit is the Fermi level at which the first of these native defects costs nothing, and says nothing of whether a dopant dissolves or is shallow.", "The remaining notes are on the crystal's structure and ground state.", "The gap in r²SCAN is typically 20 to 30% too narrow, by our tests."], "values": {"host_band_gap_eV": 1.93, "p_type_limit_above_valence_band_eV": -0.34, "n_type_limit_below_conduction_band_eV": -0.49, "growth_for_these_limits": "the best for each doping"}, "structure": {"cell": {"a": 4.732, "b": 7.17, "c": 7.548, "alpha": 111.1, "beta": 90.37, "gamma": 100.52}, "sites": [["Ru", "1a", 0, 0, 0], ["Ru", "2i", 0.0587, 0.6265, 0.3291], ["P", "2i", 0.1787, 0.1616, 0.7849], ["P", "2i", 0.2059, 0.7042, 0.8759], ["P", "2i", 0.273, 0.4272, 0.4508], ["P", "2i", 0.3409, 0.914, 0.5625], ["P", "2i", 0.3912, 0.1691, 0.2316], ["P", "2i", 0.4016, 0.6317, 0.0993]], "relaxed_in": "r²SCAN", "starting_structure": "a measured one from the Crystallography Open Database"}, "ground_state": {"method": "r²SCAN", "program": "our DFT code", "energy_above_hull_meV_per_atom": 0, "magnetic_order": "none"}, "notes_on_the_results": {"notes": ["The limits are from vacancies of Ru and P; interstitial Ru and P; the antisites Ru on P and P on Ru. Of the sites of P, only three were calculated. Net charges are in brackets, with any spin. The elements' usual charges are no guide here, so each is taken with its electrons paired at growing charges of both signs, up to one that is too great for it, and beyond 4 only as far as its ions' full charges lead. Unpaired electrons are tried where one of those states has a level for them. A listed state needn't be the defect's stable one anywhere in the gap, and at a high charge may include carriers that the host traps beside it. A defect that rebuilds its bonds in a way that wasn't calculated may cost less, which would make a limit too hopeful. The supercell has 75 atoms, and its images lie 10.2 Å apart. There, at one mean-value k-point, away from Γ, VASP relaxed 140 defect structures with PBEsol, and then, with r²SCAN, each defect's best at each charge that it held. A relaxation stops, often at its first step in the second functional, once it is predicted to gain under 4 meV more in the first or 8 meV in the second, and that gain is counted. One that runs out of steps may have up to 50 meV left. The size correction (after Kumagai and Oba) uses a static permittivity of 17.8 to 19.6 by axis.", "Aligned by the mean electrostatic potential, HSE06's valence-band top lies 0.39 eV below r²SCAN's, and its conduction-band bottom 0.21 eV above r²SCAN's, whose gap is 1.32 eV with the supercell's settings. The chemical potentials are bounded by the crystal's competing phases, calculated in our DFT code with r²SCAN at 0 K. Any lower form of its own formula is ignored.", "p-type limit: −0.34 eV, counted from the valence-band top into the gap, and so inside the band. Only with the Fermi level there would P on Ru (2+, spin 1/2) cost nothing. This is in the growth that favours p-type doping most, with chemical potentials, counted from the elements at 0 K, of −1.75 eV for Ru and −0.22 eV for P, in equilibrium with solid RuP₃ from the Materials Project.", "In that growth, with the Fermi level at the valence-band top, the formation energies, in the order in which the donors would pin it, are 0.68 eV for P on Ru (2+, spin 1/2), 1.19 eV for P on Ru (3+), 2.55 eV for interstitial P (3+), 2.68 eV for interstitial Ru (3+, spin 1/2), 3.60 eV for interstitial Ru (4+), 1.30 eV for P on Ru (+), 6.64 eV for Ru on P (5+), 2.74 eV for interstitial P (2+, spin 1/2), 4.12 eV for Ru on P (3+), 2.77 eV for interstitial Ru (2+), 6.37 eV for Ru on P (4+, spin 1/2), 3.34 eV for Ru on P (2+, spin 1/2), 2.30 eV for the P vacancy (+), 2.60 eV for the Ru vacancy (+, spin 1/2), 3.21 eV for interstitial P (+), 3.53 eV for interstitial Ru (+, spin 1/2) and 3.54 eV for Ru on P (+). Where a defect costs more at a greater charge, by these energies it never takes that charge with the Fermi level in the gap. P on Ru (2+, spin 1/2) has 6 P at 2.31 to 2.68 Å, where Ru had 6 P at 2.32 to 2.42 Å, and lies 0.3 Å off the site.", "n-type limit: −0.49 eV, counted from the conduction-band bottom into the gap, and so inside the band. Only with the Fermi level there would the Ru vacancy (2−) cost nothing. This is in the same growth.", "In that growth, with the Fermi level at the conduction-band bottom, the formation energies, in the order in which the acceptors would pin it, are 0.98 eV for the Ru vacancy (2−), 2.22 eV for the P vacancy (4−, spin 1/2), 1.69 eV for the P vacancy (3−), 2.31 eV for the Ru vacancy (4−), 1.65 eV for the P vacancy (2−, spin 1/2), 3.19 eV for Ru on P (3−), 3.90 eV for P on Ru (3−), 5.66 eV for interstitial Ru (4−), 4.57 eV for interstitial P (3−), 3.22 eV for Ru on P (2−, spin 1/2), 1.65 eV for the Ru vacancy (−, spin 1/2), 5.15 eV for interstitial Ru (3−, spin 1/2), 1.89 eV for the P vacancy (−), 3.83 eV for interstitial Ru (2−), 3.40 eV for Ru on P (−), 3.47 eV for P on Ru (−), 3.64 eV for interstitial P (−) and 4.05 eV for interstitial Ru (−, spin 1/2). Where a defect costs more at a greater charge, by these energies it never takes that charge with the Fermi level in the gap. Around the Ru vacancy (2−), its 6 nearest P (at first 2.32 to 2.42 Å away) move by under 0.05 Å on average.", "The Ru vacancy (2+), the P vacancy (3+) and the P vacancy (2+) are left out, since each doesn't hold that charge here, and takes electrons from the valence band or from distant atoms. The Ru vacancy (3−), interstitial P (2−), P on Ru (5−), P on Ru (2−) and P on Ru (4−) are left out, since each doesn't hold that charge here, and gives electrons to the conduction band or to distant atoms. Whether a defect holds a charge was tested only in PBEsol or r²SCAN, so a state that is left out might be held with the Fermi level between r²SCAN's band edge and HSE06's. Both limits lie beyond r²SCAN's own band edges, so such a state could pin the Fermi level sooner. A hole or an electron in a wide orbital that is made of a band's own states is taken to move with that band's edge from r²SCAN to HSE06. The formation energies above include that change, which is 0.39 eV for the Ru vacancy (+, spin 1/2), 0.79 eV for interstitial Ru (4+), 0.79 eV for Ru on P (3+), 1.58 eV for Ru on P (5+), 1.58 eV for Ru on P (4+, spin 1/2), 0.79 eV for P on Ru (3+), 0.42 eV for the Ru vacancy (4−), 0.21 eV for the P vacancy (4−, spin 1/2), 0.42 eV for interstitial Ru (4−), 0.21 eV for interstitial Ru (3−, spin 1/2), 0.42 eV for P on Ru (−) and 0.42 eV for P on Ru (3−)."]}, "run_times": {"this_property": ["Our DFT code, r²SCAN single point (15 atoms, 45 k-points): 9 s on 4 vCPUs (AMD EPYC).", "Our DFT code, HSE06 single point with band energies (15 atoms, 72 k-points, bands at 8 k-points): 4.9 min on 16 vCPUs (AMD EPYC).", "Our DFT code, r²SCAN single point with band energies (15 atoms, 96 k-points, bands at 4 k-points): 10 s on 16 vCPUs (Intel Xeon).", "Our DFT code, r²SCAN DFPT Γ-point phonons, permittivity and Born charges with their ground state (15 atoms, 72 k-points, 240-point k-mesh for the density and further k-points of its own for the field's response): 2.2 min on 16 vCPUs (AMD EPYC).", "pydefect, finite-size charge corrections, 178 runs: 1 to 4 s each on 4 vCPUs, summing to 7.2 min.", "Its runs, timed or not, include those on the perfect crystal, and any on an element, but not those behind its hull of competing phases."]}}